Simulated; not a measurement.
{"formula": "CaMn2O(PO4)2", "space_group": "Pnma", "property": "Bader charges", "method": {"name": "r²SCAN+U (U = 1.7 eV on Mn), with Bader's analysis of the density", "program": "our DFT code", "known_error": "In our tests on over 100 crystals, our DFT code's and VASP's mean charges of an element differed by 0.01 e in the median, and by about 0.3 e at most, in perchlorates, where our DFT code's match a calculation with all the electrons."}, "notes": ["Sites are numbered by element in the order of the structure's list, and are given only where an element's atoms differ by 0.05 e or more.", "A Bader charge is not an oxidation state: in a salt it's usually smaller, and in an alloy it also counts how the atoms share the space.", "Our own script averages the atoms' charges, and gives any maximum of the density on a bond between two like atoms of a non-metal or metalloid to those atoms.", "The remaining notes are on the crystal's structure and ground state.", "In our tests on oxides, the gap in r²SCAN with a U missed measured ones by 0.5 eV on average, and was about as often too wide as too narrow.", "r²SCAN+U can choose the wrong magnetic order, or give one to a crystal that really has none."], "caution": "The crystal's structure or ground state is in some doubt; see the notes after the results.", "structure": {"cell": {"a": 13.962, "b": 6.502, "c": 7.339}, "sites": [["Ca", "4c", 0.2151, 0.25, 0.1072], ["Mn", "4a", 0, 0, 0], ["Mn", "4c", 0.1157, 0.25, 0.6501], ["P", "4c", 0.3045, 0.25, 0.5865], ["P", "4c", 0.433, 0.25, 0.1201], ["O", "4c", -0.0061, 0.25, 0.5527], ["O", "4c", 0.054, 0.25, 0.8936], ["O", "4c", 0.2308, 0.25, 0.4325], ["O", "4c", 0.2412, 0.25, 0.7625], ["O", "4c", 0.4958, 0.25, 0.291], ["O", "8d", 0.1349, 0.5632, 0.62], ["O", "8d", 0.1324, 0.5574, 0.0861]], "relaxed_in": "r²SCAN+U (U = 1.7 eV on Mn)", "starting_structure": "a calculated one from the Materials Project"}, "values": {"mean_charges_e": {"Ca": 1.68, "Mn": 1.91, "P": 3.88, "O": -1.47}, "charges_of_unlike_sites_e": {"O1": -1.46, "O2": -1.16, "O3": -1.54, "O4": -1.45, "O5": -1.55, "O6": -1.53, "O7": -1.52}, "mean_basin_volumes_Å3": {"Ca": 12.1, "Mn": 8.3, "P": 2.7, "O": 14.7}}, "ground_state": {"method": "r²SCAN+U", "program": "our DFT code", "energy_above_hull_meV_per_atom": 4, "magnetic_order": "ferromagnetic", "kind_of_order_is_decided_in_this_method": false}, "notes_on_the_results": {"notes": ["The remaining notes are on the crystal's structure and ground state.", "The magnetic order is undecided, since the lowest states are too close to rank with confidence.", "The gap depends on the order: in r²SCAN+U and on the same k-points, another state, with opposed spins and no net moment, has a gap that is 0.08 eV wider."]}, "run_times": {"this_property": ["Our DFT code, r²SCAN+U single point with Bader charges (56 atoms, 64 k-points, spin-polarised): 2.6 min on 16 vCPUs (AMD EPYC)."]}}